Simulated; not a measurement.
{"formula": "GaAsO3", "space_group": "Cm", "property": "spin–orbit splittings at the band edges", "method": {"name": "r²SCAN with spin–orbit coupling", "program": "dft", "known_error": "In our tests on 11 semiconductors with no atom heavier than tellurium, r²SCAN's split-off energies were typically 5% under the measured ones (in Carrier and Wei, arXiv:cond-mat/0403409), while its gaps are usually too narrow, and its spin splittings have had only one test against measurement (Sakano et al., arXiv:1205.3005)."}, "notes": ["The bands, and so the gap, were made self-consistent with spin–orbit coupling, with no atom moved.", "Coordinates of k are in the reciprocal axes of the conventional cell.", "The remaining notes are on the crystal's structure and ground state.", "The gap in r²SCAN is typically 20 to 30% too narrow, by our tests."], "caution": "The crystal's structure or ground state is in some doubt; see the notes after the results.", "structure": {"cell": {"a": 5.861, "b": 5.495, "c": 3.886, "beta": 94.33}, "sites": [["Ga", "2a", 0, 0, 0], ["As", "2a", 0.3795, 0, 0.6306], ["O", "2a", 0.0774, 0, 0.4819], ["O", "4b", 0.3059, 0.2284, 0.9389]], "relaxed_in": "r²SCAN", "starting_structure": "a calculated one from the Alexandria database"}, "values": {"r²SCAN_gap_without_the_coupling_eV": 3.41, "r²SCAN_gap_with_the_coupling_eV": 3.41, "valence_top_at": "zone-boundary point k = (1, 0, −0.5)", "conduction_bottom_at": "Γ", "valence_spin_splitting_meV": 0, "valence_spin_splitting_coefficient_α_eV_Å": "under 0.05", "conduction_spin_splitting_meV": 0, "conduction_spin_splitting_coefficient_α_eV_Å": "under 0.05"}, "ground_state": {"method": "r²SCAN", "program": "dft", "energy_above_hull_meV_per_atom": 86, "magnetic_order": "none"}, "notes_on_the_results": {"notes": ["Without the coupling, neither edge is a threefold level that lies clear of the other bands, so no split-off energy is given.", "Spins at the valence edge: the band's two branches lie within 1 meV of each other. Near the zone-boundary point k = (1, 0, −0.5) they have no splitting that is linear in k, or one with a coefficient under 0.05 eV Å.", "Spins at the conduction edge: the band's two branches lie within 1 meV of each other. Near Γ they have no splitting that is linear in k, or one with a coefficient under 0.05 eV Å. The fit gives about 0.010, which is too small to be resolved here.", "The remaining notes are on the crystal's structure and ground state.", "The crystal's relaxation moved far from the starting structure."]}, "run_times": {"this_property": ["r²SCAN+SOC single point with band energies (5 atoms, 144 k-points, with a search for the band edges over many further k-points): 9 s on 16 vCPUs (AMD EPYC)."]}}